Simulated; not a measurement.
{"formula": "GdIr2", "space_group": "Fd-3m", "property": "electric field gradients and quadrupole couplings", "method": {"name": "r²SCAN", "program": "dft", "known_error": "These runs use the DFT code's usual PAW data, as the ground state did."}, "notes": ["The gradients are for atoms at rest. Vzz is the tensor's principal value of largest size. A coupling is the size of eQVzz/h, for the isotope's tabulated quadrupole moment Q (Stone, IAEA, INDC(NDS)-0833, 2021).", "Spin–orbit coupling is left out, which can move the gradients at and beside Gd and Ir. In our tests it moved some heavy elements' by next to nothing, and Bi's in Bi₂Se₃ by over half.", "The gradients are those of the magnetic state, whose order, uneven filling of the orbitals or slight distortion can give a site a gradient or an asymmetry that the structure's symmetry forbids. Where it makes a site's atoms differ, the largest is given. An NQR line leaves out the hyperfine field of that order, which would split it.", "The remaining notes are on the crystal's structure and ground state.", "r²SCAN can choose the wrong magnetic order in a metal."], "caution": "The crystal's structure or ground state is in some doubt; see the notes after the results.", "values": {"sites": {"Gd": {"Vzz_1e21_V_per_m2": 0.0}, "Ir": {"Vzz_1e21_V_per_m2": -22.7, "asymmetry": 0.0, "Vzz_axis": "along ⟨111⟩", "isotope": "191Ir", "quadrupole_coupling_size_MHz": 447, "highest_NQR_line_MHz": 224}}}, "structure": {"origin_choice": 2, "cell": {"a": 7.565}, "sites": [["Gd", "8a", 0.125, 0.125, 0.125], ["Ir", "16d", 0.5, 0.5, 0.5]], "relaxed_in": "r²SCAN", "starting_structure": "a measured one from the Crystallography Open Database"}, "ground_state": {"method": "r²SCAN", "program": "dft", "energy_above_hull_meV_per_atom": 0, "magnetic_order": "ferromagnetic"}, "notes_on_the_results": {"notes": ["Among the atoms of Ir, Vzz lies along 4 different directions.", "By Löwdin's projections in the DFT code, Ir's d orbitals hold 7.97 electrons, and dxy + dx²−y² − (dxz + dyz)/2 − dz² is +0.25, with z along the axis of Vzz. These counts move charge from anions to cations, so they compare only between sites with like neighbours, and to about 0.03 electron. A positive imbalance makes Vzz more positive, but uneven p orbitals, which aren't counted, often outweigh it.", "The gradient at Ir is less sure than the known error says.", "The remaining notes are on the crystal's structure and ground state.", "Spin–orbit coupling takes the ground state's density of states at the Fermi level from 0.45 to 0.67 per eV per atom. So large a change may come from a sharp peak, and is then unreliable."]}, "run_times": {"this_property": ["r²SCAN single point with electric field gradients (6 atoms, 15×15×15 k-mesh, spin-polarised): 2.2 min on 4 vCPUs (Intel Xeon).", "r²SCAN single point with electric field gradients on a coarser k-mesh as a check (6 atoms, 12×12×12 k-mesh, spin-polarised): 78 s on 4 vCPUs (Intel Xeon).", "r²SCAN single point (6 atoms, 1,024 k-points, spin-polarised): 37 s on 4 vCPUs (AMD EPYC).", "Together these used 16 vCPU-minutes."]}}